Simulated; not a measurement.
{"material": "amorphous SiO₂/largely crystalline HfO₂ with an oxide layer of 75% V and 25% Mg", "family": "dipole layers between amorphous silica and largely crystalline hafnia", "design": {"dopant": "Mg", "codopant": "V", "share": 75}, "added_cations_1e14_per_cm2": {"Mg": 1.81, "V": 5.44}, "method": "Learned potentials made this structure. NEP89 quenched the two films, and PET-MAD relaxed them, and then, with every mass set to 25 u, melted the middle of the stack at 5000 K, held it at 3200 K for 4.5 ps, cooled it to 1400 K in 9 ps and then to 100 K, and relaxed it. r²SCAN at 500 eV (PAW, Γ point, dipole correction) then relaxed it for up to 12 steps, towards 0.12 eV/Å. Atoms tagged 0 stayed where the potentials put them, and those tagged 2 moved as one body. The undoped stacks' and crystalline oxides' values were calculated beforehand in the DFT code, with the same PAW files. A threshold shift is the vacuum step of a blank, which is the same stack with a layer of HfO₂, less this stack's.", "check_against_measurements": "This method missed its check: for six elements, differences between mean shifts were 0.32 V off, where 0.25 was allowed and predicting no change gives 0.44. That supports a large change's direction, and not its size. The other quantities are unchecked. No measured shift was compared for V.", "limits": "There is no silicon channel, gate metal or fixed charge, and the layer was put at the interface by hand. The potentials have no explicit long-range electrostatics. PET-MAD's energies favour large dipoles more than r²SCAN's do, so it probably exaggerates differences between layers. The slab's free faces can set its gap. The melt's height is fixed by an assumed volume for each oxide, which the added thickness mostly repeats.", "note": "This is one small glass. Its step scatters from glass to glass by 0.6 to 1.2 V, depending on the layer, so only the mean of many is a prediction. A state's shares are as the DFT code divides it among the atoms, and another division would give other shares.", "zero_of_the_shifts": "The blank only adds HfO₂ to HfO₂, which should shift nothing, yet its vacuum step lies 0.26 ± 0.05 V from that of the stack with no layer, for an unknown cause. So the zero of these shifts is unsure by about that much, and those from the blank were mostly more negative than the measured ones. This layer's mean shift is negative from the blank and positive from the stack with no layer, so the calculation doesn't show which way it moves a threshold.", "threshold_shift_of_all_cells_V": {"mean": -0.154, "standard_error": 0.07, "cells": 122, "mean_from_the_stack_with_no_layer": 0.121}, "r2SCAN": {"vacuum_step_hafnia_less_silica_eV": -1.329, "slab_gap_eV": 2.047, "highest_filled_state_shares": {"O": 0.94, "Si": 0.0, "Hf": 0.06, "V": 0.0, "Mg": 0.0}, "lowest_empty_state_shares": {"O": 0.25, "Si": 0.01, "Hf": 0.02, "V": 0.72, "Mg": 0.0}, "threshold_shift_V": -0.099, "largest_force_left_eV_per_angstrom": 0.118, "dopants": {"Mg": {"effective_coordination_number": 4.33, "oxygen_bond_angstrom": 2.009, "share_of_its_oxygens_on_Si": 0.25, "share_of_its_oxygens_on_Hf": 0.38}, "V": {"effective_coordination_number": 3.87, "oxygen_bond_angstrom": 1.71, "share_of_its_oxygens_on_Si": 0.17, "share_of_its_oxygens_on_Hf": 0.52}}, "Si_O_Si_bridges": 44, "oxygens_on_one_Si": 8, "O_O_bonds": 0}, "structure_from_the_learned_potentials": {"cell_angstrom": [10.5, 10.5, 30.0], "elements": "O Si Si Si O O O Si O O O Si Si O Si O Si Si Si O Si O O Si O O O Si Si O O O O O Si O O Si O O Si O O O O Si O O Si O O O O Si O Si O O O Si Si O O Si O O O O O O O O O O O O O O O Hf O O O Hf O O O Hf O O Hf O Hf O O O O Hf O O O Hf O O Hf O O Hf Hf Hf O O O Hf O Hf O O O O O Hf Hf Hf Hf O O O Hf Hf O O Hf O O O Hf Hf Hf O Hf O O O O V Mg O O O O O V V O V V Mg O O O O O O O O O V O", "tags": "0011110000011011100100011010011000111010011111001101010011111000110111101221211111121212122121112112222112212112212122121212211112221222112122211111111111111111111111111", "positions_angstrom": [[3.377, 3.662, 6.164], [4.443, 4.417, 7.147], [7.292, 6.76, 9.253], [5.131, 1.611, 14.222], [9.881, 8.915, 11.769], [0.554, 6.74, 12.648], [4.053, 10.207, 8.612], [3.452, 9.07, 7.609], [10.32, 10.194, 5.977], [0.429, 7.787, 7.26], [9.6, 4.135, 7.475], [3.67, 8.579, 12.137], [4.494, 0.372, 10.034], [0.727, 4.237, 5.52], [4.341, 4.381, 14.796], [5.999, 5.321, 12.819], [0.706, 8.012, 11.622], [1.226, 7.245, 8.609], [0.24, 4.218, 8.594], [3.72, 5.441, 13.716], [5.361, 7.169, 7.092], [0.87, 9.965, 8.432], [9.397, 2.346, 5.486], [8.673, 9.252, 10.735], [0.748, 1.242, 10.274], [4.699, 8.564, 6.705], [8.006, 2.144, 11.298], [9.644, 3.925, 5.888], [10.428, 0.563, 9.107], [4.143, 7.066, 11.693], [9.087, 10.378, 9.659], [4.219, 6.012, 7.025], [7.773, 5.666, 8.119], [6.551, 6.678, 6.1], [1.288, 2.214, 11.471], [4.584, 3.088, 13.873], [9.827, 3.8, 9.901], [0.819, 9.331, 6.932], [7.896, 6.943, 13.064], [2.749, 7.837, 8.447], [1.814, 3.294, 6.366], [8.224, 7.982, 9.798], [2.125, 1.456, 12.556], [3.159, 4.266, 15.923], [5.646, 4.577, 15.779], [4.483, 5.579, 12.274], [6.019, 4.172, 6.755], [0.948, 5.666, 8.705], [6.933, 0.936, 11.578], [6.048, 0.806, 10.222], [9.992, 1.498, 7.854], [2.062, 8.756, 12.056], [1.41, 1.772, 5.956], [3.547, 3.431, 10.111], [2.364, 9.515, 6.481], [7.235, 5.285, 6.61], [4.144, 8.754, 13.688], [1.997, 3.475, 10.64], [0.72, 7.679, 10.064], [9.167, 3.303, 11.322], [7.4, 5.681, 12.132], [4.112, 3.984, 8.672], [5.928, 7.349, 8.62], [10.37, 1.303, 6.272], [7.003, 5.943, 10.602], [10.425, 2.798, 12.185], [1.483, 3.366, 7.964], [7.593, 9.952, 11.719], [4.252, 9.738, 11.179], [8.527, 4.543, 12.15], [4.271, 4.436, 11.165], [8.346, 4.826, 5.493], [6.17, 7.538, 18.386], [3.402, 5.33, 22.696], [10.401, 0.079, 22.693], [6.244, 0.503, 17.983], [6.901, 7.858, 22.506], [7.088, 2.451, 19.322], [9.678, 7.657, 15.037], [3.477, 9.769, 20.508], [5.218, 6.572, 20.885], [8.223, 10.01, 16.058], [9.121, 4.029, 20.137], [10.402, 3.856, 24.082], [1.672, 6.259, 20.881], [8.65, 2.563, 24.453], [0.112, 0.531, 15.377], [1.652, 1.193, 22.976], [5.01, 3.997, 20.406], [5.151, 7.815, 24.461], [3.402, 3.855, 24.079], [8.43, 5.233, 15.146], [5.153, 1.192, 22.976], [0.494, 3.869, 17.339], [4.213, 7.095, 16.027], [3.564, 0.438, 18.898], [3.4, 2.604, 22.492], [4.227, 0.672, 16.906], [5.022, 1.249, 20.882], [1.655, 5.003, 24.513], [3.402, 0.077, 22.69], [8.652, 6.448, 22.993], [1.651, 2.562, 24.447], [0.085, 8.75, 19.823], [3.615, 5.541, 20.247], [8.652, 10.259, 24.51], [10.402, 5.332, 22.7], [6.779, 7.798, 20.328], [10.401, 9.112, 24.088], [6.921, 9.154, 17.299], [2.402, 3.87, 19.933], [5.152, 2.561, 24.448], [10.394, 2.608, 22.495], [5.488, 6.025, 17.243], [5.152, 5.002, 24.512], [10.416, 0.358, 20.011], [10.393, 7.859, 22.507], [8.649, 7.816, 24.468], [3.827, 0.774, 14.736], [6.9, 2.606, 22.493], [7.728, 9.318, 19.262], [8.651, 1.196, 22.978], [6.812, 0.535, 20.029], [5.154, 6.444, 22.989], [6.903, 3.855, 24.081], [5.461, 9.382, 20.569], [1.778, 0.378, 20.905], [6.806, 4.702, 18.232], [6.635, 2.781, 17.359], [3.402, 9.111, 24.085], [6.904, 5.331, 22.698], [1.653, 10.258, 24.507], [0.397, 4.02, 19.374], [5.151, 10.258, 24.508], [1.649, 7.816, 24.46], [8.654, 5.004, 24.514], [7.214, 4.37, 20.279], [3.855, 2.46, 19.763], [6.902, 9.11, 24.088], [3.957, 5.7, 18.376], [1.652, 6.445, 22.99], [6.903, 0.078, 22.693], [3.399, 7.856, 22.505], [8.028, 6.294, 20.658], [8.652, 0.819, 20.85], [0.699, 6.88, 14.417], [1.831, 1.04, 14.37], [8.58, 2.379, 16.486], [3.789, 1.823, 10.163], [5.237, 9.443, 16.221], [2.398, 1.79, 16.784], [0.963, 2.9, 14.917], [9.39, 0.706, 16.461], [3.737, 8.58, 15.425], [2.821, 9.58, 16.438], [8.187, 6.821, 14.812], [1.797, 3.272, 16.301], [9.766, 3.901, 15.659], [6.067, 1.156, 12.968], [2.737, 8.172, 19.488], [4.653, 2.598, 17.93], [0.676, 5.426, 15.14], [0.499, 2.123, 19.442], [7.039, 7.366, 15.986], [5.857, 1.701, 15.707], [1.991, 7.823, 14.822], [0.612, 6.31, 18.562], [1.136, 7.448, 19.643], [9.901, 0.274, 18.011]]}, "structure_after_r2SCAN": {"cell_angstrom": [10.5, 10.5, 30.0], "elements": "O Si Si Si O O O Si O O O Si Si O Si O Si Si Si O Si O O Si O O O Si Si O O O O O Si O O Si O O Si O O O O Si O O Si O O O O Si O Si O O O Si Si O O Si O O O O O O O O O O O O O O O Hf O O O Hf O O O Hf O O Hf O Hf O O O O Hf O O O Hf O O Hf O O Hf Hf Hf O O O Hf O Hf O O O O O Hf Hf Hf Hf O O O Hf Hf O O Hf O O O Hf Hf Hf O Hf O O O O V Mg O O O O O V V O V V Mg O O O O O O O O O V O", "tags": "0011110000011011100100011010011000111010011111001101010011111000110111101221211111121212122121112112222112212112212122121212211112221222112122211111111111111111111111111", "positions_angstrom": [[3.377, 3.662, 6.164], [4.443, 4.417, 7.147], [7.302, 6.754, 9.229], [5.348, 1.645, 14.101], [9.894, 8.85, 11.79], [0.739, 6.673, 12.539], [4.053, 10.207, 8.612], [3.452, 9.07, 7.609], [10.32, 10.194, 5.977], [0.429, 7.787, 7.26], [9.6, 4.135, 7.475], [3.68, 8.626, 12.097], [4.536, 0.389, 9.999], [0.727, 4.237, 5.52], [4.484, 4.358, 14.598], [5.972, 5.543, 12.772], [0.763, 8.021, 11.616], [1.226, 7.245, 8.609], [0.24, 4.218, 8.594], [3.686, 5.389, 13.603], [5.361, 7.169, 7.092], [0.87, 9.965, 8.432], [9.397, 2.346, 5.486], [8.725, 9.166, 10.703], [0.725, 1.281, 10.266], [4.699, 8.564, 6.705], [8.17, 1.952, 11.189], [9.644, 3.925, 5.888], [10.428, 0.563, 9.107], [4.049, 7.108, 11.596], [9.125, 10.319, 9.657], [4.219, 6.012, 7.025], [7.773, 5.666, 8.119], [6.551, 6.678, 6.1], [1.325, 2.238, 11.448], [4.822, 3.098, 13.655], [9.847, 3.797, 9.909], [0.819, 9.331, 6.932], [8.168, 6.746, 13.002], [2.749, 7.837, 8.447], [1.814, 3.294, 6.366], [8.302, 7.922, 9.74], [2.23, 1.463, 12.451], [3.428, 4.03, 15.797], [5.839, 4.689, 15.413], [4.458, 5.65, 12.187], [6.019, 4.172, 6.755], [0.948, 5.666, 8.705], [7.021, 0.83, 11.46], [6.11, 0.76, 10.12], [9.992, 1.498, 7.854], [2.068, 8.846, 12.086], [1.41, 1.772, 5.956], [3.581, 3.443, 10.106], [2.364, 9.515, 6.481], [7.235, 5.285, 6.61], [4.238, 8.77, 13.617], [2.035, 3.493, 10.624], [0.755, 7.724, 10.054], [9.198, 3.214, 11.295], [7.415, 5.615, 12.085], [4.112, 3.984, 8.672], [5.928, 7.349, 8.62], [10.37, 1.303, 6.272], [7.044, 5.926, 10.568], [10.479, 2.83, 12.202], [1.483, 3.366, 7.964], [7.574, 9.81, 11.632], [4.278, 9.783, 11.161], [8.353, 4.321, 12.114], [4.328, 4.472, 11.112], [8.346, 4.826, 5.493], [6.549, 7.365, 18.172], [3.978, 5.083, 22.399], [10.977, -0.168, 22.396], [6.762, 0.376, 17.765], [7.476, 7.61, 22.208], [7.624, 2.27, 19.189], [10.004, 7.354, 15.002], [4.063, 9.485, 20.296], [5.876, 6.171, 20.577], [8.653, 9.721, 15.928], [9.524, 3.898, 20.066], [10.978, 3.609, 23.784], [2.097, 5.963, 20.567], [9.226, 2.315, 24.156], [0.448, 0.151, 15.061], [2.227, 0.945, 22.678], [5.416, 3.678, 20.208], [5.726, 7.567, 24.164], [3.978, 3.607, 23.781], [8.685, 4.974, 15.114], [5.729, 0.944, 22.678], [0.839, 3.906, 17.284], [4.467, 7.04, 16.066], [4.148, 0.029, 18.656], [3.976, 2.356, 22.195], [4.584, 0.605, 16.749], [5.555, 0.98, 20.61], [2.231, 4.755, 24.215], [3.977, -0.171, 22.392], [9.227, 6.201, 22.696], [2.226, 2.315, 24.149], [0.996, 8.783, 19.716], [4.122, 5.251, 20.011], [9.228, 10.012, 24.212], [10.978, 5.085, 22.403], [7.332, 7.576, 20.037], [10.976, 8.864, 23.791], [7.223, 8.982, 17.07], [2.823, 3.643, 19.797], [5.727, 2.314, 24.15], [10.97, 2.36, 22.197], [5.861, 5.831, 17.043], [5.728, 4.754, 24.214], [11.03, 0.343, 19.718], [10.968, 7.612, 22.209], [9.224, 7.568, 24.17], [4.029, 0.875, 14.68], [7.476, 2.358, 22.196], [8.2, 9.117, 18.968], [9.227, 0.948, 22.681], [7.365, 0.331, 19.8], [5.729, 6.196, 22.692], [7.479, 3.607, 23.784], [5.995, 9.117, 20.409], [2.526, 0.586, 20.536], [7.192, 4.482, 18.015], [7.088, 2.52, 17.265], [3.977, 8.863, 23.787], [7.479, 5.083, 22.4], [2.228, 10.01, 24.209], [0.812, 4.049, 19.344], [5.726, 10.01, 24.21], [2.224, 7.568, 24.162], [9.229, 4.756, 24.216], [7.597, 4.204, 20.101], [4.156, 2.119, 19.664], [7.477, 8.862, 23.79], [4.359, 5.333, 18.134], [2.227, 6.198, 22.692], [7.478, -0.17, 22.396], [3.975, 7.608, 22.207], [8.624, 6.157, 20.41], [9.231, 0.571, 20.567], [1.004, 6.634, 14.298], [2.094, 0.862, 14.205], [9.017, 2.077, 16.291], [3.87, 1.848, 10.155], [5.52, 9.376, 16.035], [2.745, 1.725, 17.137], [1.266, 2.531, 15.073], [9.834, 0.422, 16.232], [3.961, 8.468, 15.367], [3.06, 9.542, 16.282], [8.498, 6.564, 14.726], [2.112, 3.087, 16.395], [10.112, 3.66, 15.5], [6.193, 1.097, 12.838], [3.471, 7.769, 19.32], [5.118, 2.352, 17.854], [0.953, 5.103, 14.844], [0.804, 2.15, 19.214], [7.32, 7.21, 15.788], [6.177, 1.686, 15.522], [2.254, 7.581, 14.822], [1.072, 6.37, 18.262], [1.766, 7.314, 19.403], [10.49, 0.085, 17.767]]}, "run_times": ["melt and quench of 2 cells with the learned potential PET-MAD, 64 runs (169 atoms): 4,422 to 5,879 s each on 4 vCPUs (AMD EPYC).", "r²SCAN relaxation, 128 runs (169 atoms): 109 to 1,428 s each on 16 vCPUs (AMD EPYC, Intel Xeon).", "HSE06 single point, 4 runs (169 atoms): 686 to 1,022 s each on 16 vCPUs (AMD EPYC)."]}